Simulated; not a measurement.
{"material": "Hf(0001) on Si-ended CoSi(111) (FeSi structure)", "family": "metal films on ceramics with which they would react", "design": {"metal": "Hf(0001)", "substrate": "CoSi(111):Si"}, "interface": "Hf(0001) on Si-ended CoSi(111) (FeSi structure)", "metal_structure": "hcp", "model": "A clean film on a clean face, at 0 K. It is strained to a common cell with at least six of its atoms to a layer, and never to a smaller one or a multiple of that, even where the two lattices match, so it usually meets the face at many different sites. The work of adhesion is the work to part them, or twice the metal's surface energy if that is less. The contact angle follows from it by the Young–Dupré equation.", "method": "r²SCAN+rVV10 with PAW at 450 eV, in the DFT code. The learned potential PET-MAD searched for the face's reconstruction and the film's placing, and DFT relaxed the lowest that it found, with the ceramic's lower half held and the film's outer layers rigid. There is no dipole correction. Each material's crystal and surface energy, and an insulator's band edges, were calculated once beforehand, and aren't among this design's timed runs.", "check_against_measurements": {"summary": "This method failed its check. On 45 pairs that would react, changes in the work of adhesion were 1.3 J/m² from those of liquid drops, mostly read at second hand, where 0.45 was allowed and predicting none gives 0.94. Under half of the large changes had the right sign. The drops' works were divided by 0.78, for temperature. A real drop lies on the products of its reaction, while this film lies on the unreacted crystal. The angle was not scored, and the height and any barrier are unchecked.", "properties": {}}, "warnings": ["This face's ending names its highest atoms, or an ionic crystal's highest cation, which needn't make up its whole outer plane.", "To fit the cell, the film is strained by over 7% in one direction, far more than a thick film would hold. The work to part is that strained film's, while the metal's surface energy, which sets the contact angle and caps the work of adhesion, is the unstrained one."], "work_of_adhesion_J_per_m2": 4.33, "work_to_part_J_per_m2": 4.54, "work_to_part_before_sides_relax_J_per_m2": 5.25, "work_to_part_by_PET_MAD_J_per_m2": 4.04, "given_back_as_sides_relax_J_per_m2": {"film": 0.37, "ceramic": 0.34}, "contact_angle_degrees": 0, "metal_surface_energy_J_per_m2": 2.17, "ceramic_surface_energy_mean_of_both_faces_J_per_m2": 2.83, "first_layer_above_highest_ceramic_atom_angstrom": 1.58, "first_layer_to_nearest_ceramic_atom": {"Hf–Co": {"least_angstrom": 2.51, "mean_angstrom": 2.71, "film_atoms": 15, "film_atoms_near_the_least": 12, "near_means_within_angstrom": 0.35}, "Hf–Si": {"least_angstrom": 2.48, "mean_angstrom": 2.73, "film_atoms": 15, "film_atoms_near_the_least": 11, "near_means_within_angstrom": 0.35}}, "in_the_top_angstrom_of_a_cell_of_the_bare_face": "1 Si and 3 Co", "area_angstrom2": 132.7, "film_principal_strains": [0.0806, -0.0689], "angle_as_laid_between_film_shortest_in_plane_bond_and_face_shortest_repeat_degrees": 12.2, "k_mesh": [3, 2, 1], "crystals": ["CoSi is indexed in P213, with a = 4.376 Å, as DFT relaxed it. It started from the Crystallography Open Database's entry 1010036, which PET-MAD relaxed first."], "structure_relaxed_by_PET_MAD": {"cell_angstrom": [[9.282, 5.359, 0.0], [-6.188, 10.718, 0.0], [0.0, 0.0, 29.739]], "elements": ["Co", "Co", "Co", "Co", "Si", "Si", "Si", "Si", "Si", "Si", "Si", "Si", "Si", "Si", "Si", "Si", "Co", "Co", "Co", "Co", "Co", "Co", "Co", "Co", "Co", "Co", "Co", "Co", "Si", "Si", "Si", "Si", "Co", "Co", "Co", "Co", "Si", "Si", "Si", "Si", "Si", "Si", "Si", "Si", "Si", "Si", "Si", "Si", "Co", "Co", "Co", "Co", "Co", "Co", "Co", "Co", "Co", "Co", "Co", "Co", "Si", "Si", "Si", "Si", "Co", "Co", "Co", "Co", "Si", "Si", "Si", "Si", "Si", "Si", "Si", "Si", "Si", "Si", "Si", "Si", "Co", "Co", "Co", "Co", "Co", "Co", "Co", "Co", "Co", "Co", "Co", "Co", "Si", "Si", "Si", "Si", "Co", "Co", "Co", "Co", "Si", "Si", "Si", "Si", "Si", "Si", "Si", "Si", "Si", "Si", "Si", "Si", "Co", "Co", "Co", "Co", "Co", "Co", "Co", "Co", "Co", "Co", "Co", "Co", "Si", "Si", "Si", "Si", "Hf", "Hf", "Hf", "Hf", "Hf", "Hf", "Hf", "Hf", "Hf", "Hf", "Hf", "Hf", "Hf", "Hf", "Hf", "Hf", "Hf", "Hf", "Hf", "Hf", "Hf", "Hf", "Hf", "Hf", "Hf", "Hf", "Hf", "Hf", "Hf", "Hf", "Hf", "Hf", "Hf", "Hf", "Hf", "Hf", "Hf", "Hf", "Hf", "Hf", "Hf", "Hf", "Hf", "Hf", "Hf", "Hf", "Hf", "Hf", "Hf", "Hf", "Hf", "Hf", "Hf", "Hf", "Hf", "Hf", "Hf", "Hf", "Hf", "Hf"], "positions_angstrom": [[3.093, 8.931, 5.5], [-3.095, 8.931, 5.5], [-0.001, 14.29, 5.5], [-0.001, 3.572, 5.5], [0.61, 5.624, 5.999], [3.705, 10.983, 5.999], [-2.484, 10.983, 5.999], [6.799, 5.624, 5.999], [1.01, 8.434, 5.998], [4.104, 13.793, 5.998], [4.104, 3.075, 5.998], [7.198, 8.434, 5.998], [-1.623, 7.375, 5.998], [1.471, 12.734, 5.998], [1.471, 2.016, 5.998], [4.565, 7.375, 5.998], [2.399, 6.751, 6.777], [-3.79, 6.751, 6.777], [-0.695, 12.11, 6.777], [-0.695, 1.392, 6.777], [5.328, 9.419, 6.777], [-0.86, 9.419, 6.777], [2.234, 14.778, 6.777], [2.234, 4.06, 6.777], [1.554, 10.622, 6.778], [-4.635, 10.622, 6.778], [4.648, 5.263, 6.778], [-1.54, 5.263, 6.778], [3.093, 8.931, 7.635], [-3.095, 8.931, 7.635], [-0.001, 14.29, 7.635], [-0.001, 3.572, 7.635], [-0.001, 7.145, 7.872], [3.094, 12.504, 7.872], [-3.095, 12.504, 7.872], [6.188, 7.145, 7.872], [0.58, 9.276, 8.521], [3.674, 14.635, 8.521], [3.674, 3.917, 8.521], [6.769, 9.276, 8.521], [-2.137, 6.582, 8.521], [0.957, 11.942, 8.521], [0.957, 1.223, 8.521], [4.052, 6.582, 8.521], [1.555, 5.576, 8.521], [4.649, 10.935, 8.521], [-1.539, 10.935, 8.521], [7.743, 5.576, 8.521], [2.446, 10.347, 9.318], [-3.742, 10.347, 9.318], [5.541, 4.988, 9.318], [-0.648, 4.988, 9.318], [2.192, 7.663, 9.318], [-3.996, 7.663, 9.318], [-0.902, 13.022, 9.318], [-0.902, 2.304, 9.318], [4.643, 8.785, 9.318], [-1.545, 8.785, 9.318], [1.549, 14.144, 9.318], [1.549, 3.426, 9.318], [0.0, 7.146, 10.128], [3.094, 12.505, 10.128], [3.094, 1.786, 10.128], [6.188, 7.146, 10.128], [-3.094, 5.359, 10.363], [0.0, 10.718, 10.363], [0.0, 0.0, 10.363], [3.094, 5.359, 10.363], [3.67, 7.471, 11.083], [-2.514, 7.468, 11.059], [0.588, 12.824, 11.071], [0.59, 2.099, 11.069], [4.064, 10.162, 11.071], [-2.115, 10.163, 11.083], [7.169, 4.821, 11.066], [0.984, 4.814, 11.065], [1.523, 9.145, 11.078], [-4.654, 9.161, 11.072], [4.635, 3.798, 11.065], [-1.568, 3.798, 11.071], [-0.654, 8.538, 11.836], [2.436, 13.917, 11.856], [2.457, 3.173, 11.826], [5.53, 8.558, 11.865], [-0.88, 5.878, 11.848], [2.19, 11.23, 11.808], [-3.967, 11.228, 11.868], [5.3, 5.895, 11.802], [1.526, 6.994, 11.904], [4.621, 12.37, 11.803], [-1.539, 12.349, 11.846], [7.728, 7.022, 11.852], [-3.06, 5.349, 12.656], [-0.029, 10.702, 12.674], [0.023, -0.008, 12.69], [3.061, 5.367, 12.671], [3.069, 8.917, 12.817], [-3.101, 8.905, 12.801], [6.194, 3.59, 12.784], [0.016, 3.579, 12.753], [0.621, 5.671, 13.724], [3.626, 11.036, 13.604], [-2.488, 11.004, 13.764], [6.796, 5.732, 13.598], [0.953, 8.334, 13.773], [4.031, 13.751, 13.626], [4.112, 3.002, 13.599], [7.171, 8.406, 13.754], [-1.575, 7.321, 13.578], [1.514, 12.777, 13.703], [1.599, 1.953, 13.639], [4.632, 7.43, 13.721], [2.435, 6.714, 14.562], [-3.868, 6.744, 14.262], [-0.658, 12.162, 14.415], [-0.633, 1.445, 14.344], [5.284, 9.507, 14.384], [-0.942, 9.376, 14.367], [2.154, 14.81, 14.398], [2.296, 3.981, 14.35], [1.557, 10.648, 14.292], [-4.58, 10.532, 14.407], [4.685, 5.279, 14.219], [-1.484, 5.218, 14.41], [3.015, 8.946, 15.048], [-3.078, 8.646, 15.053], [6.09, 3.784, 15.046], [0.16, 3.497, 14.924], [-1.357, 3.766, 16.887], [-0.487, 7.153, 16.199], [-2.474, 10.194, 16.911], [-5.066, 12.188, 16.563], [2.247, 7.757, 17.22], [0.444, 10.084, 16.512], [-2.103, 13.187, 16.498], [1.59, 4.741, 16.744], [5.126, 8.369, 16.703], [3.349, 11.059, 16.565], [1.036, 13.029, 16.732], [4.445, 5.444, 16.738], [6.094, 11.645, 16.687], [3.863, 14.278, 16.512], [1.331, 16.48, 16.506], [0.565, 3.04, 19.201], [1.182, 6.129, 19.332], [-0.766, 8.627, 19.002], [-3.425, 11.522, 19.247], [4.142, 6.944, 19.314], [1.895, 9.815, 19.251], [-0.517, 11.869, 19.076], [-2.753, 14.546, 19.17], [6.98, 7.455, 19.113], [4.845, 10.129, 19.167], [2.655, 12.747, 19.118], [0.187, 15.048, 19.059], [-1.64, 5.658, 19.212], [-3.782, 8.187, 19.138], [3.107, 15.889, 19.056], [-1.105, 3.893, 21.725], [-0.487, 7.109, 21.725], [-2.756, 9.61, 21.725], [-5.025, 12.111, 21.725], [2.401, 7.823, 21.725], [0.132, 10.324, 21.725], [-2.137, 12.825, 21.725], [1.782, 4.608, 21.725], [5.289, 8.538, 21.725], [3.02, 11.039, 21.725], [0.751, 13.54, 21.725], [4.67, 5.322, 21.725], [5.908, 11.753, 21.725], [3.639, 14.254, 21.725], [1.37, 16.755, 21.725], [0.614, 3.298, 24.239], [1.232, 6.514, 24.239], [-1.037, 9.014, 24.239], [-3.306, 11.515, 24.239], [4.12, 7.228, 24.239], [1.851, 9.729, 24.239], [-0.418, 12.23, 24.239], [-2.687, 14.731, 24.239], [7.008, 7.943, 24.239], [4.739, 10.444, 24.239], [2.47, 12.944, 24.239], [0.201, 15.445, 24.239], [-1.656, 5.799, 24.239], [-3.924, 8.3, 24.239], [3.089, 16.16, 24.239]]}, "structure_relaxed_by_DFT": {"cell_angstrom": [[9.282, 5.359, 0.0], [-6.188, 10.718, 0.0], [0.0, 0.0, 29.739]], "elements": ["Co", "Co", "Co", "Co", "Si", "Si", "Si", "Si", "Si", "Si", "Si", "Si", "Si", "Si", "Si", "Si", "Co", "Co", "Co", "Co", "Co", "Co", "Co", "Co", "Co", "Co", "Co", "Co", "Si", "Si", "Si", "Si", "Co", "Co", "Co", "Co", "Si", "Si", "Si", "Si", "Si", "Si", "Si", "Si", "Si", "Si", "Si", "Si", "Co", "Co", "Co", "Co", "Co", "Co", "Co", "Co", "Co", "Co", "Co", "Co", "Si", "Si", "Si", "Si", "Co", "Co", "Co", "Co", "Si", "Si", "Si", "Si", "Si", "Si", "Si", "Si", "Si", "Si", "Si", "Si", "Co", "Co", "Co", "Co", "Co", "Co", "Co", "Co", "Co", "Co", "Co", "Co", "Si", "Si", "Si", "Si", "Co", "Co", "Co", "Co", "Si", "Si", "Si", "Si", "Si", "Si", "Si", "Si", "Si", "Si", "Si", "Si", "Co", "Co", "Co", "Co", "Co", "Co", "Co", "Co", "Co", "Co", "Co", "Co", "Si", "Si", "Si", "Si", "Hf", "Hf", "Hf", "Hf", "Hf", "Hf", "Hf", "Hf", "Hf", "Hf", "Hf", "Hf", "Hf", "Hf", "Hf", "Hf", "Hf", "Hf", "Hf", "Hf", "Hf", "Hf", "Hf", "Hf", "Hf", "Hf", "Hf", "Hf", "Hf", "Hf", "Hf", "Hf", "Hf", "Hf", "Hf", "Hf", "Hf", "Hf", "Hf", "Hf", "Hf", "Hf", "Hf", "Hf", "Hf", "Hf", "Hf", "Hf", "Hf", "Hf", "Hf", "Hf", "Hf", "Hf", "Hf", "Hf", "Hf", "Hf", "Hf", "Hf"], "positions_angstrom": [[3.093, 8.931, 5.5], [-3.095, 8.931, 5.5], [-0.001, 14.29, 5.5], [-0.001, 3.572, 5.5], [0.61, 5.624, 5.999], [3.705, 10.983, 5.999], [-2.484, 10.983, 5.999], [6.799, 5.624, 5.999], [1.01, 8.434, 5.998], [4.104, 13.793, 5.998], [4.104, 3.075, 5.998], [7.198, 8.434, 5.998], [-1.623, 7.375, 5.998], [1.471, 12.734, 5.998], [1.471, 2.016, 5.998], [4.565, 7.375, 5.998], [2.399, 6.751, 6.777], [-3.79, 6.751, 6.777], [-0.695, 12.11, 6.777], [-0.695, 1.392, 6.777], [5.328, 9.419, 6.777], [-0.86, 9.419, 6.777], [2.234, 14.778, 6.777], [2.234, 4.06, 6.777], [1.554, 10.622, 6.778], [-4.635, 10.622, 6.778], [4.648, 5.263, 6.778], [-1.54, 5.263, 6.778], [3.093, 8.931, 7.635], [-3.095, 8.931, 7.635], [-0.001, 14.29, 7.635], [-0.001, 3.572, 7.635], [-0.001, 7.145, 7.872], [3.094, 12.504, 7.872], [-3.095, 12.504, 7.872], [6.188, 7.145, 7.872], [0.58, 9.276, 8.521], [3.674, 14.635, 8.521], [3.674, 3.917, 8.521], [6.769, 9.276, 8.521], [-2.137, 6.582, 8.521], [0.957, 11.942, 8.521], [0.957, 1.223, 8.521], [4.052, 6.582, 8.521], [1.555, 5.576, 8.521], [4.649, 10.935, 8.521], [-1.539, 10.935, 8.521], [7.743, 5.576, 8.521], [2.446, 10.347, 9.318], [-3.742, 10.347, 9.318], [5.541, 4.988, 9.318], [-0.648, 4.988, 9.318], [2.192, 7.663, 9.318], [-3.996, 7.663, 9.318], [-0.902, 13.022, 9.318], [-0.902, 2.304, 9.318], [4.643, 8.785, 9.318], [-1.545, 8.785, 9.318], [1.549, 14.144, 9.318], [1.549, 3.426, 9.318], [0.0, 7.146, 10.128], [3.094, 12.505, 10.128], [3.094, 1.786, 10.128], [6.188, 7.146, 10.128], [-3.094, 5.359, 10.363], [0.0, 10.718, 10.363], [0.0, 0.0, 10.363], [3.094, 5.359, 10.363], [3.668, 7.474, 11.076], [-2.511, 7.464, 11.063], [0.586, 12.822, 11.067], [0.593, 2.095, 11.07], [4.066, 10.171, 11.061], [-2.112, 10.165, 11.08], [7.17, 4.826, 11.063], [0.991, 4.817, 11.072], [1.514, 9.142, 11.071], [-4.656, 9.163, 11.071], [4.629, 3.801, 11.064], [-1.567, 3.802, 11.067], [-0.651, 8.541, 11.84], [2.442, 13.916, 11.86], [2.463, 3.182, 11.844], [5.543, 8.571, 11.862], [-0.88, 5.878, 11.858], [2.182, 11.24, 11.811], [-3.963, 11.232, 11.878], [5.29, 5.903, 11.817], [1.527, 6.989, 11.923], [4.628, 12.371, 11.812], [-1.541, 12.345, 11.857], [7.725, 7.021, 11.861], [-3.055, 5.351, 12.66], [-0.028, 10.704, 12.67], [0.021, -0.007, 12.675], [3.07, 5.364, 12.688], [3.054, 8.933, 12.773], [-3.095, 8.913, 12.8], [6.195, 3.589, 12.766], [0.014, 3.573, 12.744], [0.626, 5.658, 13.725], [3.628, 11.016, 13.577], [-2.505, 10.992, 13.763], [6.795, 5.705, 13.587], [0.96, 8.337, 13.783], [4.054, 13.757, 13.617], [4.121, 3.028, 13.579], [7.182, 8.412, 13.741], [-1.574, 7.32, 13.572], [1.498, 12.786, 13.698], [1.585, 1.967, 13.637], [4.602, 7.454, 13.654], [2.422, 6.682, 14.615], [-3.874, 6.709, 14.285], [-0.683, 12.146, 14.45], [-0.639, 1.42, 14.359], [5.312, 9.506, 14.419], [-0.94, 9.378, 14.358], [2.158, 14.801, 14.394], [2.305, 3.992, 14.408], [1.536, 10.674, 14.32], [-4.604, 10.534, 14.418], [4.682, 5.342, 14.283], [-1.472, 5.226, 14.456], [3.038, 8.954, 14.984], [-3.081, 8.628, 15.045], [6.064, 3.769, 15.016], [0.144, 3.474, 14.906], [-1.485, 3.694, 16.813], [-0.532, 7.242, 16.232], [-2.467, 10.247, 16.819], [-5.119, 12.147, 16.551], [2.218, 7.76, 17.126], [0.447, 10.078, 16.525], [-2.188, 13.169, 16.427], [1.461, 4.776, 16.717], [5.092, 8.108, 16.558], [3.37, 11.039, 16.498], [1.002, 12.991, 16.694], [4.376, 5.298, 16.777], [6.108, 11.658, 16.696], [3.831, 14.259, 16.468], [1.334, 16.394, 16.45], [0.457, 3.032, 19.156], [1.144, 6.148, 19.282], [-0.852, 8.672, 19.03], [-3.454, 11.524, 19.184], [4.067, 6.982, 19.275], [1.9, 9.738, 19.203], [-0.523, 11.84, 19.048], [-2.846, 14.528, 19.135], [6.921, 7.31, 19.002], [4.876, 10.011, 19.031], [2.652, 12.664, 19.051], [0.159, 14.966, 18.986], [-1.641, 5.63, 19.161], [-3.839, 8.226, 19.082], [3.059, 15.802, 18.988], [-1.117, 3.873, 21.666], [-0.498, 7.088, 21.666], [-2.767, 9.589, 21.666], [-5.036, 12.09, 21.666], [2.39, 7.803, 21.666], [0.121, 10.304, 21.666], [-2.148, 12.805, 21.666], [1.771, 4.588, 21.666], [5.278, 8.518, 21.666], [3.008, 11.018, 21.666], [0.74, 13.519, 21.666], [4.659, 5.302, 21.666], [5.896, 11.733, 21.666], [3.627, 14.234, 21.666], [1.358, 16.735, 21.666], [0.602, 3.278, 24.179], [1.221, 6.493, 24.179], [-1.048, 8.994, 24.179], [-3.317, 11.495, 24.179], [4.109, 7.208, 24.179], [1.84, 9.709, 24.179], [-0.429, 12.21, 24.179], [-2.698, 14.71, 24.179], [6.996, 7.922, 24.179], [4.727, 10.423, 24.179], [2.458, 12.924, 24.179], [0.189, 15.425, 24.179], [-1.667, 5.779, 24.179], [-3.936, 8.28, 24.179], [3.077, 16.14, 24.179]]}, "work_of_adhesion_is_capped": "The calculated work to part is larger than the metal's own work of cohesion, so the work of adhesion is the latter. The work to part is the interface's, and a margin of under about 0.1 J/m² doesn't settle which would break first.", "notes_on_the_results": {"warnings": ["By PET-MAD's energies of known phases, these two would react, by 0.39 eV an atom. This is their contact before any new phase has grown."]}, "run_times": ["search of a film's placings with PET-MAD (188 atoms): 238 s on 16 vCPUs (AMD EPYC).", "r²SCAN+rVV10 relaxation of a slab, 5 runs (60 to 188 atoms): 121 to 1,832 s each on 16 vCPUs (AMD EPYC, Intel Xeon)."]}